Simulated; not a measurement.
{"formula": "LiMn2O4", "space_group": "C2/m", "property": "relaxed structure and formation energy", "method": {"name": "r²SCAN+U (U = 1.7 eV on Mn)", "program": "dft", "known_error": "On oxides and halides with a U in our tests, it missed measured formation enthalpies by 0.03 eV per atom and volumes by 1% on average. Its competing phases and elements may have used any of our builds. Put on one zero, their energies agreed within 0.13 meV per atom in nine of ten, but about one magnetic run in fifty ended in another state."}, "notes": ["A learned potential took the relaxation's first steps, and DFT finished it. No distortion of lower symmetry was looked for, except any that an order of spins or orbitals brings, so the crystal may be unstable against one.", "The hull is built from a list of measured and predicted phases of these elements, in the same method. Most of those were relaxed by a learned potential and then loosely by DFT, which in a few left the potential's cell as it was.", "The energies of the metals with a U, and of O₂, F₂ and Cl₂, each have a shift that is fitted to measured formation enthalpies.", "A label such as Mn1 counts that element's sites, in the structure's order.", "The formation energy is relative to bcc Li, Mn's fitted energy and O₂'s fitted energy.", "The relaxed crystal is itself among the listed phases, one from the Materials Project.", "In our tests on oxides, the gap in r²SCAN with a U missed measured ones by 0.5 eV on average, and was about as often too wide as too narrow.", "r²SCAN+U can choose the wrong magnetic order, or give one to a crystal that really has none.", "With a U, an order of the d orbitals can distort a crystal far more than it really does."], "caution": "Some of these results are doubtful; see the notes after them.", "values": {"formation_energy_eV_per_atom": -2.072, "energy_above_hull_meV_per_atom": 3, "band_gap_eV": 0.79, "gap_is_direct": false, "least_direct_gap_eV": 1.06, "density_g_per_cm3": 4.26, "volume_Å3_per_atom": 10.07, "magnetic_order": "ferrimagnetic", "kind_of_order_is_decided_in_this_method": true, "net_moment_μB_per_formula_unit": 3.0, "dimensions_of_bonding": 3, "is_polar": false, "nearest_neighbours_Å": {"Mn–O": 1.9, "Li–O": 1.97}, "neighbours": {"Li": "4 O (2 at 1.97, 1 at 1.98 and 1 at 1.99 Å) [LiO₄ tetrahedron, angles 104 to 112°]", "Mn1 and Mn2": "6 O (4 at 1.94 and 2 at 2.19 to 2.20 Å) [MnO₆ octahedron, uneven bonds, angles 80 to 100°]", "Mn3": "6 O (4 at 1.90 and 2 at 1.94 Å) [MnO₆ octahedron, angles 83 to 97°]", "O1 and O2": "3 Mn (2 at 1.90 and 1 at 2.19 to 2.20 Å) and 1 Li at 1.98 to 1.99 Å", "O3": "3 Mn at 1.94 Å and 1 Li at 1.97 Å"}, "shortest_distances_of_other_pairs_Å": {"Mn–Mn": 2.84, "Li–Mn": 3.32, "Li–Li": 3.44}, "lowest_mixture_of_other_formulas": [{"formula": "Li5Mn7O16", "space_group": "Pnnm", "share_of_atoms": 0.8, "formation_energy_eV_per_atom": -2.078, "structure_is_from": "the Materials Project"}, {"formula": "Mn3O4", "space_group": "I4_1/amd", "share_of_atoms": 0.2, "formation_energy_eV_per_atom": -2.061}], "energy_above_that_mixture_meV_per_atom": 3}, "measured": ["Measured at 295 K, in space group Fd-3m: a = 8.244 Å (Björk et al., Journal of Materials Chemistry, 2003; COD 7204553). The relaxed volume is 0.7% larger. The relaxed crystal is less symmetric than the measured one: its cell's shape differs by strains of up to 4.8%, and its atoms are displaced by up to 0.14 Å.", "The measured enthalpy of formation is −2.044 eV per atom, at 298 K, taken here to be of the form with space group Fd-3m (quoted by Hoang, arXiv:1412.5264, 2014).", "The measured mean linear thermal expansion is 12 × 10⁻⁶/K, from 298 to 973 K, by x-ray diffraction (Komaba et al., Journal of Solid State Chemistry, 2009).", "The measured activation energy for migration of its Li atoms is 0.52 eV, the activation energy of tracer diffusion, below 600 °C, by neutron radiography (quoted by Hoang, arXiv:1412.5264, 2014).", "The measured voltage against the metal of its Li atoms is 4 V, for x below 0.4 in Li1-xMn2O4, by measurement in a battery electrolyte (Baumung et al., ChemPhysChem, 2019).", "A measured enthalpy of formation is usually for about 298 K, and from the elements in their standard states. It includes zero-point motion and the heat that the compound and its elements take up from 0 K, which a calculated formation energy leaves out.", "Measured on LiMn2O4 (Fd-3m): band gap 1.2 eV.", "Measured on LiMn2O4 (spinel, Fd-3m): density 4.2 g/cm³ (theoretical density).", "Measured on LiMn2O4 (spinel, Fd-3m): density 4.2 g/cm³.", "Measured on LiMn2O4 (Fd-3m): formation enthalpy -1381 kJ/mol (298 K).", "Measured on LiMn2O4 (Fd-3m): volume 9.98 Å³/atom (diffraction).", "Measured on LiMn2O4 (Fd-3m): volume 9.99 Å³/atom (diffraction).", "Measured on LiMn2O4 (Fd-3m): volume 10.01 Å³/atom (diffraction)."], "structure": {"cell": {"a": 10.359, "b": 5.682, "c": 5.727, "beta": 123.2}, "sites": [["Li", "4i", 0.3878, 0, 0.6369], ["Mn", "2a", 0, 0, 0], ["Mn", "2c", 0, 0, 0.5], ["Mn", "4e", 0.25, 0.25, 0], ["O", "4i", 0.2518, 0, 0.2223], ["O", "4i", 0.2529, 0, 0.7818], ["O", "8j", 0.0271, 0.2264, 0.7763]], "relaxed_in": "r²SCAN+U (U = 1.7 eV on Mn)", "before_relaxation": {"source": "a measured one from the Crystallography Open Database", "space_group": "Fd-3m", "origin_choice": 2, "cell": {"a": 8.244}, "sites": [["Li", "8a", 0.125, 0.125, 0.125], ["Mn", "16d", 0.5, 0.5, 0.5], ["O", "32e", 0.2634, 0.2634, 0.2634]]}}, "notes_on_the_results": {"notes": ["The crystal's structure is within 0.1 Å of space group Imma.", "The crystal's relaxation began in space group Fd-3m with 14 atoms in the primitive cell, and didn't keep that symmetry.", "Through its 4 O, Li shares corners with 12 Mn. Through its 6 O, each Mn shares edges with 6 Mn, and corners with 6 Li.", "Another structure of this formula, one from the Materials Project in space group P1, lies 3 meV per atom above the crystal, which counts as a tie, and has nearly the same volume.", "Another structure of this formula, one from the Materials Project in space group I4_1/amd, lies 35 meV per atom above the crystal.", "Occupations of the d shells' natural orbitals, out of 1 for each spin, with U = 1.7 eV on Mn: Mn3, majority 0.99 × 3, 0.50, 0.49 and minority 0.34, 0.31, 0.13, 0.11 × 2; Mn2, majority 1.00, 0.99 × 2, 0.98, 0.47 and minority 0.25, 0.17, 0.09, 0.06, 0.05; Mn1, majority 1.00 × 2, 0.99, 0.98, 0.45 and minority 0.26, 0.17, 0.09, 0.06, 0.05.", "The electrons with a U may settle in several states, and this is the lowest that a search found in this cell. The orbitals with a U have less symmetry than the starting structure, and the atoms were free to follow.", "The band gap is indirect, from a point near k = (0.38, 0, −0.22) to the zone-boundary point k = (1, 0, 0). Both edges of the gap belong to the majority spin. The least direct gap within one spin lies at the zone-boundary point k = (0, 0, 0.5). Here k is in the reciprocal axes of the conventional cell."]}, "run_times": {"relaxation_and_ground_state": ["r²SCAN+U single point, 18 runs (14 atoms, spin-polarised): from 6 s (4×4×4 k-mesh) to 19 s (192 k-points, light settings) on 4 vCPUs, summing to 3.6 min.", "r²SCAN+U single point, 38 runs (spin-polarised): from 7 s (14 atoms, 192 k-points, light settings) to 33 s (14 atoms, 9×9×9 k-mesh) on 16 vCPUs (AMD EPYC), summing to 10 min.", "r²SCAN+U search for the lowest filling of the orbitals, 4 runs (14 atoms, 16 k-points, spin-polarised, light settings): 11 to 96 s each on 4 vCPUs, summing to 3.2 min.", "r²SCAN+U relaxation, 3 runs (spin-polarised): from 81 s (14 atoms, 7×7×7 k-mesh, 8 steps) to 7.7 min (28 atoms, 150 k-points, 18 steps) on 4 vCPUs (Intel Xeon), summing to 10 min.", "r²SCAN+U relaxation (28 atoms, 150 k-points, spin-polarised, 6 steps): 7 s on one H100 GPU.", "r²SCAN+U relaxation, 11 runs (spin-polarised): from 16 s (14 atoms, 7×7×7 k-mesh, 7 steps) to 2.7 min (28 atoms, 192 k-points, 8 steps) on 16 vCPUs (AMD EPYC), summing to 8.2 min.", "r²SCAN+U single point with band energies, 3 runs (14 atoms, 300 k-points, spin-polarised): from 11 s (bands at 21 k-points) to 17 s (bands at 244 k-points) on 16 vCPUs (AMD EPYC), summing to 42 s.", "Together these used 6.2 vCPU-hours and 7 s of an H100."]}}